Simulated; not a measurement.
{"formula": "Cs2SrU3Se8", "space_group": "R3m", "property": "relaxed structure and formation energy", "method": {"name": "r²SCAN+rVV10", "program": "dft", "known_error": "On compounds of Pa to Cm in our tests, with or without rVV10, it missed over 50 measured formation enthalpies by 0.07 to 0.08 eV per atom and 147 volumes by 2.2% on average. Its competing phases and elements may have used any of our builds. Put on one zero, their energies agreed within 0.13 meV per atom in nine of ten, but about one magnetic run in fifty ended in another state."}, "notes": ["A learned potential took the relaxation's first steps, and DFT finished it. No distortion of lower symmetry was looked for, except any that an order of spins or orbitals brings, so the crystal may be unstable against one.", "The values with spin–orbit coupling rest on a further run, with no atom moved and the spins started along c. All the others leave it out. With Pa to Cm we haven't tested the coupling's effect on the formation energy against measurement, and it can differ much between functionals and between programs.", "The hull is built from a list of measured and predicted phases of these elements, in the same method. Most of those were relaxed by a learned potential and then loosely by DFT, which in a few left the potential's cell as it was.", "In our tests the cohesive energies of Th to Cm missed by up to 1 eV per atom.", "A label such as Cs1 counts that element's sites, in the structure's order.", "The formation energy is relative to bcc Cs, fcc Sr (ferromagnetic in r²SCAN+rVV10, unlike the real metal; the moments lower that metal by about 8 meV per Sr atom), α-U and trigonal Se.", "Our list of phases has no other structure of this formula, so none was compared.", "A partly filled 5f shell has several states in r²SCAN, and a calculation can end in one that is up to 0.1 eV per atom above the lowest, with another gap and another ranking of the magnetic orders.", "The moments on uranium are the spins alone, without the orbital moment, which opposes the spin and is usually as large or larger. The real moments on uranium, and their order, may be quite different, or they may vanish.", "Uranium has no stable isotope, so this crystal is radioactive.", "r²SCAN+rVV10 can choose the wrong magnetic order, or give one to a crystal that really has none."], "caution": "Some of these results are doubtful; see the notes after them.", "structure": {"cell": {"a": 8.518, "c": 26.406}, "sites": [["Cs", "3a", 0, 0, 0], ["Cs", "3a", 0, 0, 0.3473], ["Sr", "3a", 0, 0, 0.5072], ["U", "9b", 0.1647, 0.8353, 0.8309], ["Se", "3a", 0, 0, 0.2186], ["Se", "3a", 0, 0, 0.773], ["Se", "9b", 0.1586, 0.8414, 0.1075], ["Se", "9b", 0.1826, 0.8174, 0.5581]], "relaxed_in": "r²SCAN+rVV10", "before_relaxation": {"source": "a calculated one from the Alexandria database", "space_group": "R3m", "cell": {"a": 8.551, "c": 26.795}, "sites": [["Cs", "3a", 0, 0, 0], ["Cs", "3a", 0, 0, 0.3477], ["Sr", "3a", 0, 0, 0.5072], ["U", "9b", 0.1648, 0.8352, 0.8311], ["Se", "3a", 0, 0, 0.2184], ["Se", "3a", 0, 0, 0.7746], ["Se", "9b", 0.1581, 0.8419, 0.1082], ["Se", "9b", 0.1833, 0.8167, 0.5575]]}}, "values": {"formation_energy_eV_per_atom": -1.658, "energy_above_hull_meV_per_atom": 41, "cohesive_energy_eV_per_atom": 4.74, "band_gap_eV": 0.41, "gap_is_direct": true, "least_direct_gap_eV": 0.41, "density_g_per_cm3": 5.1, "volume_Å3_per_atom": 39.5, "magnetic_order": "ferromagnetic", "kind_of_order_is_decided_in_this_method": false, "net_moment_μB_per_formula_unit": 6.0, "formation_energy_with_spin_orbit_eV_per_atom": -1.661, "band_gap_with_spin_orbit_eV": 0.34, "dimensions_of_bonding": 3, "is_polar": true, "nearest_neighbours_Å": {"U–Se": 2.83, "Sr–Se": 3.01, "Cs–Se": 3.4}, "neighbours": {"Cs1": "6 Se (3 at 3.63 and 3 at 3.68 Å)", "Cs2": "4 Se (1 at 3.40 and 3 at 3.57 Å) [CsSe₄, with angles of 77 and 134°]", "Sr": "6 Se (3 at 3.01 and 3 at 3.12 Å) [SrSe₆ octahedron, angles 83 to 102°]", "U": "6 Se (2 at 2.83, 2 at 2.84 and 2 at 2.87 Å) [USe₆ octahedron, angles 82 to 97°]", "Se1": "3 U at 2.87 Å and 1 Cs at 3.40 Å", "Se2": "3 U at 2.87 Å", "Se3": "2 U at 2.84 Å, 1 Sr at 3.12 Å and 2 Cs at 3.57 and 3.68 Å", "Se4": "2 U at 2.83 Å, 1 Sr at 3.01 Å and 1 Cs at 3.63 Å"}, "lowest_mixture_of_other_formulas": [{"formula": "Cs2U2Se5", "space_group": "Cmce", "share_of_atoms": 0.643, "formation_energy_eV_per_atom": -1.59, "structure_is_from": "Alexandria"}, {"formula": "SrU2Se5", "space_group": "P2_1/c", "share_of_atoms": 0.286, "formation_energy_eV_per_atom": -1.772, "structure_is_by_analogy": true}, {"formula": "SrSe", "space_group": "Fm-3m", "share_of_atoms": 0.071, "formation_energy_eV_per_atom": -2.388, "structure_is_from": "the Materials Project"}], "energy_above_that_mixture_meV_per_atom": 41}, "notes_on_the_results": {"notes": ["Through its 6 Se, Sr shares edges with 6 U. Through its 6 Se, U shares edges with 2 Sr and 4 U. That count leaves out Cs.", "The relaxed crystal is itself among the listed phases, one from Alexandria.", "The magnetic order is undecided, since the lowest states are too close to rank with confidence.", "The band gap is direct, at a point near k = (0.33, 0.33, 0.5). Both edges of the gap belong to the majority spin. r²SCAN puts the filled 5f levels of uranium too high and the empty ones too low, so the real gap may be much wider than r²SCAN's. Here k is in the reciprocal axes of the conventional cell.", "Spin–orbit coupling changes the gap by at most a third, and on average narrows the direct gaps by under a third of the least one, so the bands are taken not to be inverted by it."]}, "run_times": {"relaxation_and_ground_state": ["The learned potential PET-OMat, first guess at the structure, which DFT may not use (14 atoms): 10 s on 4 vCPUs (AMD EPYC).", "r²SCAN+rVV10 single point, 2 runs (14 atoms): 32 s (50 k-points, light settings) and 1.7 min (25 k-points, spin-polarised) on 4 vCPUs (Intel Xeon).", "r²SCAN+rVV10 single point, 8 runs (spin-polarised): from 11 s (14 atoms, 4×4×4 k-mesh, light settings) to 3.8 min (28 atoms, 32 k-points, light settings) on 16 vCPUs, summing to 9.1 min.", "r²SCAN+rVV10 relaxation, 4 runs (spin-polarised): from 4.2 min (14 atoms, 108 k-points, 2 steps) to 9.0 min (14 atoms, 50 k-points, 8 steps) on 16 vCPUs (Intel Xeon), summing to 23 min.", "r²SCAN+rVV10 single point with band energies, 3 runs (14 atoms, spin-polarised): from 13 s (25 k-points, bands at 13 k-points) to 67 s (98 k-points, bands at 13 k-points) on 16 vCPUs, summing to 2.4 min.", "r²SCAN+rVV10+SOC single point with band energies, 2 runs (14 atoms, 25 k-points): 60 s (bands at 13 k-points) and 63 s (with a search for the band edges over many further k-points) on 16 vCPUs (Intel Xeon).", "Together these used 9.8 vCPU-hours."]}}